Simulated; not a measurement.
{"material": "amorphous Mg₁O₀.₈₆N₀.₁ on Si", "family": "amorphous insulators on silicon, germanium and other cubic channels", "design": {"channel": "Si", "host": "Mg", "guest": null, "share": 0.3, "nitrogen": 0.1}, "what": "one periodic stack of amorphous Mg₁O₀.₈₆N₀.₁ and Si(001), with two interfaces", "formula": "Mg76N8O80Si88", "method": "A stack is periodic, with two abrupt interfaces on Si(001), and has no native oxide, interlayer, hydrogen or fixed charge. The insulator has just enough extra anions to take the electrons of the faces' cut bonds. The insulator was melted and quenched between the faces by the learned potential PET-MAD, with every mass set to 25 u, under restraints that keep the channel whole, its back bonds free of anions, the anions apart and the film unpolarised. Then r²SCAN relaxed it for up to about eight steps at one k-point, with the channel's inner planes held, and lined up the two sides by the potentials at their atoms. The insulator's edges are medians over 6 cells of the glass alone, which PET-MAD quenched and r²SCAN relaxed. They are from PBE0 with 1/ε∞ of exact exchange, in one snapshot of PET-MAD's zero-point and 300 K vibrations. The channel's edges are HSE06's at r²SCAN's lattice, with the valence edge raised as spin–orbit coupling raises r²SCAN's. The code is our DFT code, but for the channel's lattice and spin–orbit shift and the glass's ε∞, which are VASP's.", "check_against_measurements": {"summary": "This method failed its check, against internal photoemission from one group on 12 channels and photoemission from seven groups on silicon. Between channels, a change in the insulator's conduction edge over the channel's valence edge was 0.68 eV off (root mean square), where 0.5 was allowed and predicting no change gives 0.70. A change of insulator was 0.69 eV off for electrons, against 0.64, and 0.87 for holes, against 0.92. Without silica, both were about twice as far off as predicting no change. Against internal photoemission, the conduction edges of insulators other than silica lay 0.5 eV too low on silicon, on average, and 0.5 eV too high on germanium. Barriers for holes were 0.7 eV too high on average, and Al₂O₃'s and HfO₂'s on silicon 0.9 to 2.3 eV too high. Nine of the alloy channels weren't compared, SiGe among them. The channel's gap, which the barrier for electrons subtracts, is unchecked, as are the density, the permittivity and the bonds.", "properties": {}}, "caveats": ["The potential feels no long-range field, and it sets where the ions near the interface end up, and so the interface's dipole. Melting eight pairs again in r²SCAN moved their mean barriers by up to 0.7 eV, and the standard errors leave that out.", "A stack has a gap if r²SCAN gives it over 0.3 eV at its one k-point. The others are averaged in, and the mean is unsound if they are the majority.", "By our own rule, a cell is partly crystallised if its cations' strongest Bragg peak is over half a perfect crystal's. Glassy ones have 0.15 to 0.4 of it, and some lie between.", "The hybrid's gaps of these glasses can miss those of real films by about 2 eV either way. Silica's is 9.9 eV against a measured 8.9 (Afanas'ev and Stesmans, 2000)."], "against_photoemission": "This very pair wasn't compared. In the check's MgO on Si, the insulator's conduction edge over the channel's valence edge is 0.80 eV below one group's measured value, and the barrier for holes is 0.31 eV above what follows from that group's gap of the insulator. Nitrogen moves the valence edge, and this design may miss by another amount.", "this_stack": {"electron_barrier_ev": 0.73, "hole_barrier_ev": 2.338, "r2scan_gap_at_one_k_point_ev": 1.215}, "mean_of_all_stacks": {"electron_barrier_ev": 0.842, "hole_barrier_ev": 2.226, "percent_with_a_gap": 100.0}, "partly_crystallised": false, "strongest_bragg_peak_of_the_cations": 0.17, "mean_atom_of_the_channel_faces": {"bonds_to_insulator_anions": 2.0, "bonds_to_insulator_cations": 0.312, "bonds_along_the_face": 0.0, "share_with_under_four_bonds": 0.0}, "largest_force_left_ev_angstrom": 0.087, "quench_ps": 14.1, "structure_from_learned_potential": {"lattice_angstrom": [[10.88, 0.0, 0.0], [0.0, 10.88, 0.0], [0.0, 0.0, 31.852]], "sites_fractional": [["Si", 0.9851, 0.9777, 0.4298], ["Si", 0.2761, 0.2796, 0.4284], ["Si", 0.0377, 0.5196, 0.4286], ["Si", 0.2285, 0.7417, 0.4251], ["Si", 0.526, 0.018, 0.4267], ["Si", 0.7449, 0.2287, 0.4254], ["Si", 0.4905, 0.4831, 0.4271], ["Si", 0.7691, 0.7738, 0.4299], ["Si", 0.1352, 0.3799, 0.3836], ["Si", 0.3732, 0.1239, 0.3877], ["Si", 0.122, 0.8777, 0.3829], ["Si", 0.3778, 0.6273, 0.3865], ["Si", 0.6319, 0.3752, 0.3849], ["Si", 0.8841, 0.1212, 0.3842], ["Si", 0.6296, 0.8745, 0.3844], ["Si", 0.8761, 0.6211, 0.3896], ["Si", 0.0049, 0.2522, 0.3426], ["Si", 0.2504, 0.0028, 0.3425], ["Si", 0.9959, 0.7475, 0.3426], ["Si", 0.2556, 0.5054, 0.3409], ["Si", 0.5003, 0.2498, 0.343], ["Si", 0.7534, 0.0009, 0.3412], ["Si", 0.5012, 0.7505, 0.3427], ["Si", 0.7531, 0.5026, 0.3431], ["Si", 0.125, 0.125, 0.2989], ["Si", 0.375, 0.375, 0.2989], ["Si", 0.125, 0.625, 0.2989], ["Si", 0.375, 0.875, 0.2989], ["Si", 0.625, 0.125, 0.2989], ["Si", 0.875, 0.375, 0.2989], ["Si", 0.625, 0.625, 0.2989], ["Si", 0.875, 0.875, 0.2989], ["Si", 0.0, 0.0, 0.2562], ["Si", 0.25, 0.25, 0.2562], ["Si", 0.0, 0.5, 0.2562], ["Si", 0.25, 0.75, 0.2562], ["Si", 0.5, 0.0, 0.2562], ["Si", 0.75, 0.25, 0.2562], ["Si", 0.5, 0.5, 0.2562], ["Si", 0.75, 0.75, 0.2562], ["Si", 0.125, 0.375, 0.2135], ["Si", 0.375, 0.125, 0.2135], ["Si", 0.125, 0.875, 0.2135], ["Si", 0.375, 0.625, 0.2135], ["Si", 0.625, 0.375, 0.2135], ["Si", 0.875, 0.125, 0.2135], ["Si", 0.625, 0.875, 0.2135], ["Si", 0.875, 0.625, 0.2135], ["Si", 0.0, 0.25, 0.1708], ["Si", 0.25, 0.0, 0.1708], ["Si", 0.0, 0.75, 0.1708], ["Si", 0.25, 0.5, 0.1708], ["Si", 0.5, 0.25, 0.1708], ["Si", 0.75, 0.0, 0.1708], ["Si", 0.5, 0.75, 0.1708], ["Si", 0.75, 0.5, 0.1708], ["Si", 0.125, 0.125, 0.1281], ["Si", 0.375, 0.375, 0.1281], ["Si", 0.125, 0.625, 0.1281], ["Si", 0.375, 0.875, 0.1281], ["Si", 0.625, 0.125, 0.1281], ["Si", 0.875, 0.375, 0.1281], ["Si", 0.625, 0.625, 0.1281], ["Si", 0.875, 0.875, 0.1281], ["Si", 0.9975, 0.002, 0.0876], ["Si", 0.2496, 0.2524, 0.0839], ["Si", 0.9924, 0.5065, 0.0846], ["Si", 0.2452, 0.755, 0.0836], ["Si", 0.4951, 0.0082, 0.0837], ["Si", 0.7413, 0.2583, 0.0834], ["Si", 0.4931, 0.5065, 0.0835], ["Si", 0.7496, 0.7509, 0.0864], ["Si", 0.1137, 0.3783, 0.0437], ["Si", 0.3798, 0.1377, 0.037], ["Si", 0.1203, 0.8872, 0.0425], ["Si", 0.3658, 0.6325, 0.0382], ["Si", 0.6177, 0.3896, 0.0378], ["Si", 0.8725, 0.1259, 0.0463], ["Si", 0.6301, 0.8825, 0.0457], ["Si", 0.8661, 0.6298, 0.04], ["Si", 0.9984, 0.2354, 0.0015], ["Si", 0.216, 0.0414, 0.0003], ["Si", 0.9785, 0.7749, 0.0012], ["Si", 0.2465, 0.4854, 0.9977], ["Si", 0.482, 0.2916, 0.9891], ["Si", 0.774, 0.9859, 0.0025], ["Si", 0.5167, 0.7536, 0.0033], ["Si", 0.7174, 0.538, 0.993], ["Mg", 0.5922, 0.3969, 0.8859], ["O", 0.0279, 0.0089, 0.4789], ["Mg", 0.03, 0.9315, 0.8423], ["Mg", 0.4159, 0.2055, 0.899], ["Mg", 0.5611, 0.9463, 0.7517], ["Mg", 0.7572, 0.6175, 0.8902], ["O", 0.3993, 0.8058, 0.6432], ["O", 0.0448, 0.7644, 0.8713], ["Mg", 0.1198, 0.8585, 0.5099], ["Mg", 0.2982, 0.6449, 0.6576], ["O", 0.4534, 0.5872, 0.7013], ["O", 0.4387, 0.3305, 0.7476], ["Mg", 0.4475, 0.6075, 0.5209], ["Mg", 0.477, 0.4001, 0.8032], ["O", 0.5402, 0.542, 0.4706], ["O", 0.9808, 0.003, 0.899], ["O", 0.1483, 0.7401, 0.6441], ["O", 0.2702, 0.3363, 0.6627], ["O", 0.2888, 0.04, 0.6476], ["Mg", 0.2945, 0.2363, 0.7643], ["O", 0.2309, 0.9787, 0.5372], ["Mg", 0.0734, 0.7719, 0.7604], ["Mg", 0.924, 0.8442, 0.9188], ["O", 0.7934, 0.2765, 0.8836], ["Mg", 0.6907, 0.5809, 0.5004], ["Mg", 0.8288, 0.4994, 0.6431], ["O", 0.4322, 0.3503, 0.8599], ["Mg", 0.3981, 0.9432, 0.84], ["Mg", 0.4178, 0.6058, 0.8582], ["Mg", 0.3735, 0.9113, 0.9209], ["Mg", 0.1866, 0.5549, 0.7978], ["Mg", 0.8901, 0.1251, 0.8686], ["O", 0.6492, 0.8708, 0.6618], ["Mg", 0.7027, 0.8477, 0.8413], ["O", 0.2532, 0.8141, 0.4688], ["O", 0.7351, 0.0313, 0.5313], ["O", 0.0944, 0.4584, 0.5732], ["Mg", 0.5304, 0.7491, 0.6813], ["N", 0.2996, 0.2349, 0.5621], ["Mg", 0.7758, 0.3062, 0.8147], ["Mg", 0.8997, 0.3622, 0.5002], ["Mg", 0.1525, 0.3985, 0.5156], ["Mg", 0.3932, 0.6805, 0.7552], ["O", 0.7241, 0.6004, 0.7461], ["Mg", 0.7168, 0.0161, 0.6911], ["O", 0.6464, 0.4157, 0.8231], ["O", 0.82, 0.4963, 0.5292], ["O", 0.7678, 0.6895, 0.8266], ["Mg", 0.513, 0.5137, 0.6129], ["Mg", 0.2661, 0.3775, 0.6027], ["Mg", 0.1968, 0.1745, 0.6689], ["O", 0.5549, 0.342, 0.6121], ["O", 0.4963, 0.0292, 0.595], ["O", 0.5939, 0.5593, 0.5571], ["O", 0.6536, 0.5902, 0.6475], ["Mg", 0.6468, 0.5807, 0.802], ["Mg", 0.1948, 0.1192, 0.8382], ["Mg", 0.6404, 0.1517, 0.4984], ["Mg", 0.6794, 0.3903, 0.561], ["O", 0.3209, 0.0741, 0.7928], ["Mg", 0.9874, 0.3138, 0.5907], ["Mg", 0.7139, 0.6608, 0.5897], ["O", 0.4527, 0.7823, 0.5332], ["Mg", 0.1987, 0.3012, 0.9476], ["N", 0.223, 0.2201, 0.8927], ["O", 0.1962, 0.5478, 0.7037], ["Mg", 0.9727, 0.9095, 0.6996], ["O", 0.0794, 0.7265, 0.5498], ["Mg", 0.1095, 0.3841, 0.6884], ["O", 0.9397, 0.8629, 0.7928], ["Mg", 0.036, 0.6301, 0.6755], ["O", 0.1714, 0.4914, 0.9524], ["Mg", 0.0664, 0.0795, 0.7494], ["O", 0.7184, 0.8011, 0.9044], ["Mg", 0.4829, 0.2132, 0.5791], ["Mg", 0.366, 0.905, 0.5033], ["Mg", 0.9452, 0.6603, 0.8345], ["O", 0.2522, 0.974, 0.9561], ["O", 0.8765, 0.8759, 0.439], ["Mg", 0.6544, 0.9762, 0.9118], ["N", 0.1182, 0.1541, 0.9804], ["O", 0.0198, 0.7256, 0.9555], ["O", 0.558, 0.2803, 0.5278], ["Mg", 0.3896, 0.3346, 0.5116], ["O", 0.0041, 0.2348, 0.5338], ["O", 0.7233, 0.0547, 0.9604], ["O", 0.484, 0.8313, 0.9607], ["Mg", 0.2896, 0.9185, 0.7585], ["O", 0.5503, 0.0785, 0.7072], ["Mg", 0.2141, 0.6045, 0.5661], ["O", 0.2442, 0.7466, 0.7891], ["O", 0.3997, 0.7789, 0.8788], ["Mg", 0.9581, 0.5817, 0.5602], ["O", 0.6877, 0.1672, 0.7858], ["Mg", 0.8344, 0.0347, 0.7794], ["O", 0.0266, 0.4562, 0.4745], ["N", 0.1394, 0.9257, 0.7236], ["Mg", 0.2334, 0.8829, 0.6683], ["O", 0.5099, 0.9802, 0.4766], ["O", 0.0201, 0.6049, 0.7828], ["O", 0.4606, 0.5798, 0.799], ["Mg", 0.3513, 0.4367, 0.7047], ["Mg", 0.8097, 0.7629, 0.7599], ["N", 0.5481, 0.2733, 0.9418], ["O", 0.4882, 0.0378, 0.8865], ["O", 0.2107, 0.3697, 0.8013], ["O", 0.4328, 0.8387, 0.7302], ["O", 0.7591, 0.4965, 0.946], ["O", 0.7473, 0.1082, 0.637], ["O", 0.5771, 0.5772, 0.8866], ["O", 0.0396, 0.2304, 0.643], ["O", 0.8142, 0.359, 0.6052], ["O", 0.8743, 0.8816, 0.9843], ["Mg", 0.4901, 0.835, 0.5901], ["O", 0.9296, 0.5453, 0.8838], ["Mg", 0.6911, 0.2743, 0.6414], ["Mg", 0.1682, 0.1451, 0.5216], ["O", 0.3942, 0.371, 0.4428], ["Mg", 0.8057, 0.7774, 0.6561], ["Mg", 0.0178, 0.7906, 0.6056], ["Mg", 0.2542, 0.3822, 0.8614], ["Mg", 0.8891, 0.1073, 0.5084], ["Mg", 0.1365, 0.0641, 0.9192], ["O", 0.2212, 0.9508, 0.8612], ["Mg", 0.0489, 0.2978, 0.7885], ["Mg", 0.0852, 0.6124, 0.9108], ["O", 0.1276, 0.6366, 0.4378], ["Mg", 0.8658, 0.2858, 0.7161], ["O", 0.7486, 0.0159, 0.8583], ["O", 0.6105, 0.6465, 0.9819], ["Mg", 0.6274, 0.5118, 0.7041], ["O", 0.6963, 0.3374, 0.6996], ["Mg", 0.6908, 0.9951, 0.5928], ["Mg", 0.6391, 0.8704, 0.5158], ["O", 0.3037, 0.5002, 0.5218], ["O", 0.3473, 0.3726, 0.9832], ["O", 0.1384, 0.2369, 0.7301], ["O", 0.5537, 0.9195, 0.8118], ["O", 0.8993, 0.0928, 0.7138], ["Mg", 0.9224, 0.0978, 0.6465], ["O", 0.9315, 0.9189, 0.6404], ["O", 0.8925, 0.3602, 0.7715], ["Mg", 0.7337, 0.2293, 0.9446], ["O", 0.9442, 0.4606, 0.6903], ["Mg", 0.3051, 0.0579, 0.5868], ["O", 0.9254, 0.738, 0.7102], ["Mg", 0.4684, 0.9968, 0.6585], ["Mg", 0.6044, 0.0831, 0.832], ["Mg", 0.8948, 0.5267, 0.7469], ["O", 0.9103, 0.2873, 0.9631], ["Mg", 0.5879, 0.2307, 0.7358], ["O", 0.7131, 0.7443, 0.4764], ["Mg", 0.222, 0.7649, 0.8541], ["O", 0.6236, 0.1325, 0.4338], ["O", 0.2249, 0.2569, 0.476], ["Mg", 0.8891, 0.4027, 0.916], ["N", 0.8902, 0.6545, 0.6155], ["O", 0.7357, 0.9178, 0.7448], ["Mg", 0.5544, 0.7216, 0.9191], ["N", 0.7958, 0.2409, 0.4742], ["N", 0.009, 0.1215, 0.8121], ["O", 0.3378, 0.5491, 0.6082], ["O", 0.2315, 0.5712, 0.8613], ["O", 0.6669, 0.8236, 0.5753]]}, "structure_after_r2scan": {"lattice_angstrom": [[10.88, 0.0, 0.0], [0.0, 10.88, 0.0], [0.0, 0.0, 31.852]], "sites_fractional": [["Si", 0.9865, 0.9716, 0.4292], ["Si", 0.2773, 0.2743, 0.4274], ["Si", 0.0387, 0.5147, 0.4285], ["Si", 0.229, 0.7359, 0.4244], ["Si", 0.527, 0.0144, 0.426], ["Si", 0.7454, 0.2243, 0.4253], ["Si", 0.4907, 0.4778, 0.4263], ["Si", 0.7703, 0.7688, 0.4292], ["Si", 0.1356, 0.3764, 0.3834], ["Si", 0.3732, 0.1193, 0.3872], ["Si", 0.1236, 0.8735, 0.3825], ["Si", 0.3788, 0.6238, 0.3865], ["Si", 0.6332, 0.372, 0.3849], ["Si", 0.885, 0.1187, 0.3845], ["Si", 0.6306, 0.8709, 0.3842], ["Si", 0.8761, 0.6162, 0.3897], ["Si", 0.004, 0.2503, 0.3423], ["Si", 0.2494, 0.0006, 0.3418], ["Si", 0.9949, 0.7453, 0.3425], ["Si", 0.2547, 0.5039, 0.3408], ["Si", 0.4997, 0.2482, 0.3428], ["Si", 0.7536, 0.9997, 0.3412], ["Si", 0.5006, 0.749, 0.3424], ["Si", 0.7522, 0.5007, 0.3425], ["Si", 0.125, 0.125, 0.2989], ["Si", 0.375, 0.375, 0.2989], ["Si", 0.125, 0.625, 0.2989], ["Si", 0.375, 0.875, 0.2989], ["Si", 0.625, 0.125, 0.2989], ["Si", 0.875, 0.375, 0.2989], ["Si", 0.625, 0.625, 0.2989], ["Si", 0.875, 0.875, 0.2989], ["Si", 0.0, 0.0, 0.2562], ["Si", 0.25, 0.25, 0.2562], ["Si", 0.0, 0.5, 0.2562], ["Si", 0.25, 0.75, 0.2562], ["Si", 0.5, 0.0, 0.2562], ["Si", 0.75, 0.25, 0.2562], ["Si", 0.5, 0.5, 0.2562], ["Si", 0.75, 0.75, 0.2562], ["Si", 0.125, 0.375, 0.2135], ["Si", 0.375, 0.125, 0.2135], ["Si", 0.125, 0.875, 0.2135], ["Si", 0.375, 0.625, 0.2135], ["Si", 0.625, 0.375, 0.2135], ["Si", 0.875, 0.125, 0.2135], ["Si", 0.625, 0.875, 0.2135], ["Si", 0.875, 0.625, 0.2135], ["Si", 0.0, 0.25, 0.1708], ["Si", 0.25, 0.0, 0.1708], ["Si", 0.0, 0.75, 0.1708], ["Si", 0.25, 0.5, 0.1708], ["Si", 0.5, 0.25, 0.1708], ["Si", 0.75, 0.0, 0.1708], ["Si", 0.5, 0.75, 0.1708], ["Si", 0.75, 0.5, 0.1708], ["Si", 0.125, 0.125, 0.1281], ["Si", 0.375, 0.375, 0.1281], ["Si", 0.125, 0.625, 0.1281], ["Si", 0.375, 0.875, 0.1281], ["Si", 0.625, 0.125, 0.1281], ["Si", 0.875, 0.375, 0.1281], ["Si", 0.625, 0.625, 0.1281], ["Si", 0.875, 0.875, 0.1281], ["Si", 0.9989, 0.9998, 0.0878], ["Si", 0.2506, 0.2508, 0.084], ["Si", 0.9944, 0.5041, 0.0849], ["Si", 0.2466, 0.7529, 0.084], ["Si", 0.4961, 0.0068, 0.084], ["Si", 0.7424, 0.2566, 0.0839], ["Si", 0.4945, 0.5051, 0.0835], ["Si", 0.7506, 0.7495, 0.0865], ["Si", 0.1142, 0.3748, 0.0436], ["Si", 0.3805, 0.1347, 0.0372], ["Si", 0.1216, 0.8829, 0.0428], ["Si", 0.3667, 0.6299, 0.0383], ["Si", 0.6185, 0.3851, 0.0381], ["Si", 0.8717, 0.1227, 0.0469], ["Si", 0.6302, 0.8807, 0.0458], ["Si", 0.8669, 0.6257, 0.0406], ["Si", 0.9994, 0.2295, 0.0022], ["Si", 0.2184, 0.0354, 0.0012], ["Si", 0.979, 0.7705, 0.0024], ["Si", 0.2493, 0.4804, 0.998], ["Si", 0.4836, 0.2866, 0.9899], ["Si", 0.7753, 0.9815, 0.0027], ["Si", 0.5196, 0.7487, 0.0039], ["Si", 0.7189, 0.5325, 0.9939], ["Mg", 0.5938, 0.3862, 0.8865], ["O", 0.0311, 0.0001, 0.4785], ["Mg", 0.0346, 0.9203, 0.8437], ["Mg", 0.4187, 0.1942, 0.9002], ["Mg", 0.5658, 0.9289, 0.7517], ["Mg", 0.7584, 0.6069, 0.89], ["O", 0.4068, 0.7898, 0.6429], ["O", 0.0489, 0.7533, 0.8727], ["Mg", 0.1216, 0.8465, 0.5096], ["Mg", 0.3039, 0.6288, 0.6571], ["O", 0.4573, 0.5708, 0.7016], ["O", 0.4425, 0.3165, 0.7482], ["Mg", 0.4497, 0.597, 0.5204], ["Mg", 0.4841, 0.3868, 0.8035], ["O", 0.5422, 0.5341, 0.47], ["O", 0.9828, 0.9923, 0.9001], ["O", 0.1545, 0.7249, 0.644], ["O", 0.2753, 0.3177, 0.6628], ["O", 0.2933, 0.0236, 0.6473], ["Mg", 0.2974, 0.2244, 0.7656], ["O", 0.2321, 0.9658, 0.5374], ["Mg", 0.0787, 0.7585, 0.7607], ["Mg", 0.925, 0.8343, 0.9196], ["O", 0.7955, 0.2667, 0.8844], ["Mg", 0.6936, 0.5717, 0.4996], ["Mg", 0.8324, 0.4838, 0.643], ["O", 0.4368, 0.3339, 0.8594], ["Mg", 0.4003, 0.9317, 0.8407], ["Mg", 0.4218, 0.5969, 0.8582], ["Mg", 0.3752, 0.9027, 0.9213], ["Mg", 0.1881, 0.5421, 0.8], ["Mg", 0.8934, 0.115, 0.8695], ["O", 0.6591, 0.8519, 0.6637], ["Mg", 0.7045, 0.8374, 0.8408], ["O", 0.2558, 0.8078, 0.468], ["O", 0.7389, 0.0199, 0.5308], ["O", 0.0974, 0.4446, 0.5734], ["Mg", 0.5371, 0.7314, 0.6808], ["N", 0.3031, 0.2211, 0.5613], ["Mg", 0.7781, 0.2945, 0.8149], ["Mg", 0.9028, 0.353, 0.4996], ["Mg", 0.1542, 0.3854, 0.5153], ["Mg", 0.3961, 0.665, 0.755], ["O", 0.7298, 0.5856, 0.7456], ["Mg", 0.7223, 0.9997, 0.692], ["O", 0.6519, 0.4067, 0.8241], ["O", 0.8226, 0.4871, 0.529], ["O", 0.7693, 0.6786, 0.8266], ["Mg", 0.517, 0.4978, 0.6121], ["Mg", 0.2706, 0.3599, 0.6029], ["Mg", 0.2012, 0.1567, 0.67], ["O", 0.559, 0.3263, 0.6108], ["O", 0.5006, 0.0145, 0.5945], ["O", 0.596, 0.5472, 0.5568], ["O", 0.6562, 0.5727, 0.6472], ["Mg", 0.6516, 0.5689, 0.8013], ["Mg", 0.1979, 0.108, 0.8394], ["Mg", 0.6427, 0.1397, 0.4978], ["Mg", 0.682, 0.3773, 0.5599], ["O", 0.3228, 0.0617, 0.7934], ["Mg", 0.9912, 0.2991, 0.5905], ["Mg", 0.7182, 0.6474, 0.5898], ["O", 0.4581, 0.7729, 0.5318], ["Mg", 0.2003, 0.2933, 0.9488], ["N", 0.2245, 0.21, 0.8939], ["O", 0.1995, 0.5308, 0.7021], ["Mg", 0.9809, 0.8962, 0.6992], ["O", 0.0835, 0.7127, 0.5495], ["Mg", 0.1129, 0.367, 0.6878], ["O", 0.9466, 0.8453, 0.7949], ["Mg", 0.0419, 0.6143, 0.6754], ["O", 0.1738, 0.4859, 0.9527], ["Mg", 0.0712, 0.0645, 0.7506], ["O", 0.7217, 0.7923, 0.9042], ["Mg", 0.4861, 0.1987, 0.5777], ["Mg", 0.3687, 0.8966, 0.5029], ["Mg", 0.9481, 0.6545, 0.8346], ["O", 0.2564, 0.9687, 0.9571], ["O", 0.877, 0.8714, 0.4388], ["Mg", 0.6583, 0.9685, 0.9112], ["N", 0.119, 0.1465, 0.9819], ["O", 0.0211, 0.719, 0.9569], ["O", 0.5598, 0.2689, 0.5267], ["Mg", 0.3912, 0.3231, 0.511], ["O", 0.0087, 0.2251, 0.5329], ["O", 0.7254, 0.0478, 0.96], ["O", 0.4857, 0.8237, 0.9609], ["Mg", 0.2954, 0.905, 0.7588], ["O", 0.5544, 0.0611, 0.7072], ["Mg", 0.217, 0.5889, 0.566], ["O", 0.2486, 0.7323, 0.7898], ["O", 0.4027, 0.7687, 0.8793], ["Mg", 0.9615, 0.5683, 0.5602], ["O", 0.69, 0.1572, 0.7854], ["Mg", 0.838, 0.0223, 0.7818], ["O", 0.0294, 0.4488, 0.4741], ["N", 0.1462, 0.9125, 0.7236], ["Mg", 0.2393, 0.8669, 0.6685], ["O", 0.5116, 0.9758, 0.4761], ["O", 0.0232, 0.5915, 0.7836], ["O", 0.4655, 0.5669, 0.7991], ["Mg", 0.3547, 0.4207, 0.7045], ["Mg", 0.8162, 0.7494, 0.7603], ["N", 0.549, 0.2677, 0.9424], ["O", 0.4918, 0.0282, 0.8866], ["O", 0.2122, 0.3567, 0.8023], ["O", 0.4371, 0.8225, 0.73], ["O", 0.7618, 0.4907, 0.947], ["O", 0.7512, 0.0924, 0.6374], ["O", 0.578, 0.5667, 0.8878], ["O", 0.0448, 0.2154, 0.6429], ["O", 0.8176, 0.3446, 0.6045], ["O", 0.8757, 0.8768, 0.985], ["Mg", 0.4936, 0.8209, 0.5892], ["O", 0.9311, 0.5365, 0.8841], ["Mg", 0.6943, 0.2587, 0.6405], ["Mg", 0.1717, 0.1329, 0.5205], ["O", 0.3952, 0.3654, 0.4418], ["Mg", 0.8146, 0.7615, 0.6569], ["Mg", 0.0241, 0.7754, 0.6056], ["Mg", 0.2598, 0.3703, 0.8621], ["Mg", 0.8924, 0.0978, 0.5076], ["Mg", 0.1374, 0.0553, 0.9206], ["O", 0.2241, 0.9394, 0.8623], ["Mg", 0.0519, 0.2828, 0.7888], ["Mg", 0.0846, 0.6041, 0.9122], ["O", 0.1262, 0.6334, 0.438], ["Mg", 0.8674, 0.271, 0.7165], ["O", 0.7521, 0.0065, 0.8567], ["O", 0.6132, 0.6415, 0.9826], ["Mg", 0.6312, 0.4958, 0.7041], ["O", 0.6987, 0.3216, 0.6991], ["Mg", 0.6962, 0.9817, 0.5922], ["Mg", 0.6406, 0.8596, 0.5156], ["O", 0.3057, 0.4892, 0.5211], ["O", 0.3496, 0.3685, 0.983], ["O", 0.1424, 0.2224, 0.731], ["O", 0.5547, 0.9078, 0.812], ["O", 0.9043, 0.0781, 0.7139], ["Mg", 0.9262, 0.0841, 0.6469], ["O", 0.9407, 0.9058, 0.64], ["O", 0.896, 0.345, 0.7717], ["Mg", 0.7342, 0.2236, 0.946], ["O", 0.9475, 0.4442, 0.6904], ["Mg", 0.307, 0.0451, 0.5868], ["O", 0.9329, 0.7251, 0.7105], ["Mg", 0.4734, 0.98, 0.6583], ["Mg", 0.6055, 0.0728, 0.8313], ["Mg", 0.9005, 0.5111, 0.7473], ["O", 0.912, 0.2805, 0.9636], ["Mg", 0.5898, 0.2148, 0.7351], ["O", 0.7159, 0.7364, 0.4759], ["Mg", 0.2254, 0.7529, 0.8552], ["O", 0.6226, 0.1303, 0.4332], ["O", 0.228, 0.2468, 0.4751], ["Mg", 0.8903, 0.3948, 0.9167], ["N", 0.8956, 0.6392, 0.6158], ["O", 0.7411, 0.905, 0.7472], ["Mg", 0.5571, 0.7131, 0.9196], ["N", 0.798, 0.2305, 0.4742], ["N", 0.0118, 0.1077, 0.8129], ["O", 0.3418, 0.5319, 0.6079], ["O", 0.2372, 0.5592, 0.8618], ["O", 0.6709, 0.8103, 0.575]]}, "definitions": "The barrier for holes is the channel's valence edge less the insulator's, and that for electrons is the insulator's conduction edge less the channel's. By our own rule, the glass's valence edge passes over one filled level for every 20 anions, which in oxides usually puts it 0.2 to 0.7 eV under the highest, and with nitrogen can put it further. Its conduction edge passes over up to as many empty levels that are spread over fewer than ten atoms.", "run_times": ["r²SCAN and HSE06 on the channel's crystal in our DFT code (8 atoms): 26 s on 16 vCPUs (Intel Xeon).", "melt, quench and vibrations of the glass with PET-MAD, 6 runs (133 atoms): 2,557 to 3,021 s each on 4 vCPUs (AMD EPYC).", "r²SCAN relaxation of the glass in our DFT code, 6 runs (133 atoms): 213 to 528 s each on 16 vCPUs (AMD EPYC).", "levels of the glass in our DFT code, once with HSE06 and twice with dielectric-dependent PBE0, 6 runs (133 atoms): 305 to 602 s each on 16 vCPUs (AMD EPYC).", "melt and quench of the insulator on the channel with PET-MAD, 10 runs (252 atoms): 583 to 1,284 s each on 16 vCPUs (AMD EPYC, Intel Xeon).", "r²SCAN relaxation of the stack in our DFT code, 10 runs (252 atoms): 87 to 250 s each on 16 vCPUs (AMD EPYC, Intel Xeon)."]}